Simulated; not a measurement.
{"material": "amorphous Sm₀.₆Al₀.₄O₁.₅ on 4H-SiC", "family": "amorphous insulators on GaN and silicon carbide", "design": {"channel": "4H-SiC", "host": "Sm", "guest": "Al", "share": 0.4, "nitrogen": 0}, "what": "one periodic stack of amorphous Sm₀.₆Al₀.₄O₁.₅ and 4H-SiC(0001), with two interfaces", "formula": "Al16Sm24C120H24O72Si120", "method": "Quenched from the melt with the learned potential PET-MAD, and partly relaxed in r²SCAN (our DFT code) with the channel's inner planes held. The barriers use this stack's line-up, HSE06 edges for the channel, and dielectric-dependent PBE0 edges for the vibrating glass. The channel is two mirrored halves, whose backs are capped with hydrogen and face each other across a gap.", "check_against_measurements": {"summary": "Barriers for holes were compared with 18 photoemission values from three groups, mostly of simple oxides on GaN. A change of insulator within one group's values was 0.63 eV off, against 1.03 eV for predicting no change, but among the metal oxides alone it was hardly better than predicting no change. Barriers for electrons failed the same check (1.6 eV off, no better than no change), and oxynitrides, the interface's own dipole and the other properties are unchecked.", "properties": {"barrier for holes": {"bar": "missed, with an error in a change of 0.63 eV, where 0.5 was allowed and predicting no change gives 1.03", "least_change_taken_as_resolved": "0.65 eV"}}, "failed": {"barrier for electrons": "an error in a change of 1.63 eV, against a bar of 0.50 and 1.60 for predicting no change"}}, "known_limit": "Against 12 measured cases on GaN and SiC, ten of this method's conduction edges were within about 0.8 eV, as often high as low. MgO's was about 3 eV too low, and that of an oxide of Al and Ti 1.5 eV too high. So a change in the barrier for electrons between insulators was no better than predicting none. Where our DFT code holds a lanthanide's 4f shell in the core, it uses pslibrary's PAW files with an added f projector. That projector was set by agreement with VASP, so a repeat in VASP isn't wholly independent.", "caveats": ["The learned potential treated Sm as Y. DFT has Sm with its 4f shell in the core, so the edges leave out any 4f levels.", "By our own rule, a cell is partly crystallised if its cations' strongest Bragg peak is over half a perfect crystal's. Glassy ones have 0.15 to 0.4 of it, and some lie between.", "The hybrid's gaps of these glasses can miss those of real films by about 2 eV either way. Silica's is 9.9 eV against a measured 8.9 (Afanas'ev and Stesmans, 2000), and MgO's barriers on GaN are 2.3 eV for holes and 0.1 for electrons, against a measured 1.2 and 2.8 (Supardan and colleagues, 2019)."], "quench_ps": 13.8, "partly_crystallised": false, "strongest_bragg_peak_of_the_cations": 0.295, "barriers_ev": {"electrons": 0.786, "holes": 2.098}, "r2scan_gap_at_one_k_point_ev": 2.329, "largest_force_left_ev_angstrom": 0.098, "structure_from_learned_potential": {"lattice_angstrom": [[9.228, 5.328, 0.0], [-9.228, 5.328, 0.0], [0.0, 0.0, 45.049]], "sites_fractional": [["Si", 0.9995, 0.5047, 0.6065], ["Si", 0.157, 0.8317, 0.6072], ["Si", 0.0026, 0.0065, 0.6078], ["Si", 0.1685, 0.3407, 0.608], ["Si", 0.3319, 0.6752, 0.6083], ["Si", 0.3349, 0.1736, 0.6103], ["Si", 0.5029, 0.5075, 0.6092], ["Si", 0.6732, 0.8452, 0.6092], ["Si", 0.4989, 0.0055, 0.61], ["Si", 0.6679, 0.3446, 0.6089], ["Si", 0.8333, 0.6728, 0.6078], ["Si", 0.8378, 0.1746, 0.6104], ["C", 0.1655, 0.6701, 0.5933], ["C", 0.3301, 0.0025, 0.596], ["C", 0.1704, 0.1743, 0.5949], ["C", 0.3358, 0.5075, 0.5953], ["C", 0.5024, 0.8405, 0.5953], ["C", 0.5001, 0.3394, 0.5948], ["C", 0.6673, 0.6738, 0.595], ["C", 0.836, 0.0091, 0.5946], ["C", 0.668, 0.1735, 0.5967], ["C", 0.834, 0.5061, 0.5938], ["C", 0.9968, 0.8375, 0.5932], ["C", 0.001, 0.3381, 0.5942], ["Si", 0.1666, 0.6671, 0.5519], ["Si", 0.3328, 0.0006, 0.5531], ["Si", 0.1677, 0.1681, 0.5527], ["Si", 0.334, 0.5012, 0.5528], ["Si", 0.5007, 0.8349, 0.5529], ["Si", 0.4997, 0.3342, 0.5528], ["Si", 0.6667, 0.6679, 0.5527], ["Si", 0.8335, 0.0017, 0.5527], ["Si", 0.6669, 0.1676, 0.5534], ["Si", 0.8332, 0.5008, 0.5521], ["Si", 0.9992, 0.8338, 0.5519], ["Si", 0.9998, 0.3334, 0.5523], ["C", 0.1667, 0.5, 0.5386], ["C", 0.3333, 0.8333, 0.5386], ["C", 0.1667, 1.0, 0.5386], ["C", 0.3333, 0.3333, 0.5386], ["C", 0.5, 0.6667, 0.5386], ["C", 0.5, 0.1667, 0.5386], ["C", 0.6667, 0.5, 0.5386], ["C", 0.8333, 0.8333, 0.5386], ["C", 0.6667, 1.0, 0.5386], ["C", 0.8333, 0.3333, 0.5386], ["C", 0.0, 0.6667, 0.5386], ["C", 0.0, 0.1667, 0.5386], ["Si", 0.1667, 0.5, 0.4965], ["Si", 0.3333, 0.8333, 0.4965], ["Si", 0.1667, 1.0, 0.4965], ["Si", 0.3333, 0.3333, 0.4965], ["Si", 0.5, 0.6667, 0.4965], ["Si", 0.5, 0.1667, 0.4965], ["Si", 0.6667, 0.5, 0.4965], ["Si", 0.8333, 0.8333, 0.4965], ["Si", 0.6667, 1.0, 0.4965], ["Si", 0.8333, 0.3333, 0.4965], ["Si", 0.0, 0.6667, 0.4965], ["Si", 0.0, 0.1667, 0.4965], ["C", 0.1667, 0.6667, 0.4825], ["C", 0.3333, 0.0, 0.4825], ["C", 0.1667, 0.1667, 0.4825], ["C", 0.3333, 0.5, 0.4825], ["C", 0.5, 0.8333, 0.4825], ["C", 0.5, 0.3333, 0.4825], ["C", 0.6667, 0.6667, 0.4825], ["C", 0.8333, 0.0, 0.4825], ["C", 0.6667, 0.1667, 0.4825], ["C", 0.8333, 0.5, 0.4825], ["C", 0.0, 0.8333, 0.4825], ["C", 0.0, 0.3333, 0.4825], ["Si", 0.1667, 0.6667, 0.4406], ["Si", 0.3333, 0.0, 0.4406], ["Si", 0.1667, 0.1667, 0.4406], ["Si", 0.3333, 0.5, 0.4406], ["Si", 0.5, 0.8333, 0.4406], ["Si", 0.5, 0.3333, 0.4406], ["Si", 0.6667, 0.6667, 0.4406], ["Si", 0.8333, 0.0, 0.4406], ["Si", 0.6667, 0.1667, 0.4406], ["Si", 0.8333, 0.5, 0.4406], ["Si", 0.0, 0.8333, 0.4406], ["Si", 0.0, 0.3333, 0.4406], ["C", 1.0, 0.5, 0.4268], ["C", 0.1667, 0.8333, 0.4268], ["C", 0.0, 0.0, 0.4268], ["C", 0.1667, 0.3333, 0.4268], ["C", 0.3333, 0.6667, 0.4268], ["C", 0.3333, 0.1667, 0.4268], ["C", 0.5, 0.5, 0.4268], ["C", 0.6667, 0.8333, 0.4268], ["C", 0.5, 1.0, 0.4268], ["C", 0.6667, 0.3333, 0.4268], ["C", 0.8333, 0.6667, 0.4268], ["C", 0.8333, 0.1667, 0.4268], ["Si", 1.0, 0.5, 0.3848], ["Si", 0.1667, 0.8333, 0.3848], ["Si", 0.0, 0.0, 0.3848], ["Si", 0.1667, 0.3333, 0.3848], ["Si", 0.3333, 0.6667, 0.3848], ["Si", 0.3333, 0.1667, 0.3848], ["Si", 0.5, 0.5, 0.3848], ["Si", 0.6667, 0.8333, 0.3848], ["Si", 0.5, 1.0, 0.3848], ["Si", 0.6667, 0.3333, 0.3848], ["Si", 0.8333, 0.6667, 0.3848], ["Si", 0.8333, 0.1667, 0.3848], ["C", 0.1667, 0.6667, 0.3708], ["C", 0.3333, 0.0, 0.3708], ["C", 0.1667, 0.1667, 0.3708], ["C", 0.3333, 0.5, 0.3708], ["C", 0.5, 0.8333, 0.3708], ["C", 0.5, 0.3333, 0.3708], ["C", 0.6667, 0.6667, 0.3708], ["C", 0.8333, 0.0, 0.3708], ["C", 0.6667, 0.1667, 0.3708], ["C", 0.8333, 0.5, 0.3708], ["C", 0.0, 0.8333, 0.3708], ["C", 0.0, 0.3333, 0.3708], ["H", 0.1667, 0.6667, 0.347], ["H", 0.3333, 0.0, 0.347], ["H", 0.1667, 0.1667, 0.347], ["H", 0.3333, 0.5, 0.347], ["H", 0.5, 0.8333, 0.347], ["H", 0.5, 0.3333, 0.347], ["H", 0.6667, 0.6667, 0.347], ["H", 0.8333, 0.0, 0.347], ["H", 0.6667, 0.1667, 0.347], ["H", 0.8333, 0.5, 0.347], ["H", 0.0, 0.8333, 0.347], ["H", 0.0, 0.3333, 0.347], ["Si", 0.9963, 0.4969, 0.9988], ["Si", 0.1677, 0.834, 0.9988], ["Si", 0.0009, 0.9962, 0.9984], ["Si", 0.1608, 0.3313, 0.9997], ["Si", 0.3319, 0.6646, 0.0075], ["Si", 0.3313, 0.17, 0.0007], ["Si", 0.502, 0.5001, 0.9988], ["Si", 0.6675, 0.8292, 0.9997], ["Si", 0.498, 0.0021, 0.9993], ["Si", 0.6634, 0.3322, 0.9987], ["Si", 0.8349, 0.6681, 0.9982], ["Si", 0.8305, 0.1642, 1.0], ["C", 0.1646, 0.6649, 0.0134], ["C", 0.3332, 0.001, 0.0133], ["C", 0.1632, 0.1657, 0.014], ["C", 0.3327, 0.4979, 0.0136], ["C", 0.5001, 0.8343, 0.0132], ["C", 0.4998, 0.3341, 0.0139], ["C", 0.6673, 0.6659, 0.0136], ["C", 0.8333, 0.998, 0.013], ["C", 0.6644, 0.1657, 0.0137], ["C", 0.8311, 0.4993, 0.0128], ["C", 0.0011, 0.832, 0.0136], ["C", 0.9955, 0.3316, 0.0139], ["Si", 0.1653, 0.6662, 0.0564], ["Si", 0.3334, 0.0007, 0.0556], ["Si", 0.1654, 0.1659, 0.0557], ["Si", 0.3333, 0.4989, 0.0564], ["Si", 0.5007, 0.8343, 0.0564], ["Si", 0.5007, 0.3338, 0.0557], ["Si", 0.6676, 0.6666, 0.0555], ["Si", 0.8341, 0.9997, 0.0554], ["Si", 0.6663, 0.1671, 0.0557], ["Si", 0.8324, 0.4997, 0.0551], ["Si", 0.0, 0.8333, 0.0554], ["Si", 0.9984, 0.3324, 0.0557], ["C", 0.1667, 0.5, 0.0697], ["C", 0.3333, 0.8333, 0.0697], ["C", 0.1667, 1.0, 0.0697], ["C", 0.3333, 0.3333, 0.0697], ["C", 0.5, 0.6667, 0.0697], ["C", 0.5, 0.1667, 0.0697], ["C", 0.6667, 0.5, 0.0697], ["C", 0.8333, 0.8333, 0.0697], ["C", 0.6667, 1.0, 0.0697], ["C", 0.8333, 0.3333, 0.0697], ["C", 0.0, 0.6667, 0.0697], ["C", 0.0, 0.1667, 0.0697], ["Si", 0.1667, 0.5, 0.1118], ["Si", 0.3333, 0.8333, 0.1118], ["Si", 0.1667, 1.0, 0.1118], ["Si", 0.3333, 0.3333, 0.1118], ["Si", 0.5, 0.6667, 0.1118], ["Si", 0.5, 0.1667, 0.1118], ["Si", 0.6667, 0.5, 0.1118], ["Si", 0.8333, 0.8333, 0.1118], ["Si", 0.6667, 1.0, 0.1118], ["Si", 0.8333, 0.3333, 0.1118], ["Si", 0.0, 0.6667, 0.1118], ["Si", 0.0, 0.1667, 0.1118], ["C", 0.1667, 0.6667, 0.1258], ["C", 0.3333, 0.0, 0.1258], ["C", 0.1667, 0.1667, 0.1258], ["C", 0.3333, 0.5, 0.1258], ["C", 0.5, 0.8333, 0.1258], ["C", 0.5, 0.3333, 0.1258], ["C", 0.6667, 0.6667, 0.1258], ["C", 0.8333, 0.0, 0.1258], ["C", 0.6667, 0.1667, 0.1258], ["C", 0.8333, 0.5, 0.1258], ["C", 0.0, 0.8333, 0.1258], ["C", 0.0, 0.3333, 0.1258], ["Si", 0.1667, 0.6667, 0.1677], ["Si", 0.3333, 0.0, 0.1677], ["Si", 0.1667, 0.1667, 0.1677], ["Si", 0.3333, 0.5, 0.1677], ["Si", 0.5, 0.8333, 0.1677], ["Si", 0.5, 0.3333, 0.1677], ["Si", 0.6667, 0.6667, 0.1677], ["Si", 0.8333, 0.0, 0.1677], ["Si", 0.6667, 0.1667, 0.1677], ["Si", 0.8333, 0.5, 0.1677], ["Si", 0.0, 0.8333, 0.1677], ["Si", 0.0, 0.3333, 0.1677], ["C", 1.0, 0.5, 0.1815], ["C", 0.1667, 0.8333, 0.1815], ["C", 0.0, 0.0, 0.1815], ["C", 0.1667, 0.3333, 0.1815], ["C", 0.3333, 0.6667, 0.1815], ["C", 0.3333, 0.1667, 0.1815], ["C", 0.5, 0.5, 0.1815], ["C", 0.6667, 0.8333, 0.1815], ["C", 0.5, 1.0, 0.1815], ["C", 0.6667, 0.3333, 0.1815], ["C", 0.8333, 0.6667, 0.1815], ["C", 0.8333, 0.1667, 0.1815], ["Si", 1.0, 0.5, 0.2236], ["Si", 0.1667, 0.8333, 0.2236], ["Si", 0.0, 0.0, 0.2236], ["Si", 0.1667, 0.3333, 0.2236], ["Si", 0.3333, 0.6667, 0.2236], ["Si", 0.3333, 0.1667, 0.2236], ["Si", 0.5, 0.5, 0.2236], ["Si", 0.6667, 0.8333, 0.2236], ["Si", 0.5, 1.0, 0.2236], ["Si", 0.6667, 0.3333, 0.2236], ["Si", 0.8333, 0.6667, 0.2236], ["Si", 0.8333, 0.1667, 0.2236], ["C", 0.1667, 0.6667, 0.2376], ["C", 0.3333, 0.0, 0.2376], ["C", 0.1667, 0.1667, 0.2376], ["C", 0.3333, 0.5, 0.2376], ["C", 0.5, 0.8333, 0.2376], ["C", 0.5, 0.3333, 0.2376], ["C", 0.6667, 0.6667, 0.2376], ["C", 0.8333, 0.0, 0.2376], ["C", 0.6667, 0.1667, 0.2376], ["C", 0.8333, 0.5, 0.2376], ["C", 0.0, 0.8333, 0.2376], ["C", 0.0, 0.3333, 0.2376], ["H", 0.1667, 0.6667, 0.2613], ["H", 0.3333, 0.0, 0.2613], ["H", 0.1667, 0.1667, 0.2613], ["H", 0.3333, 0.5, 0.2613], ["H", 0.5, 0.8333, 0.2613], ["H", 0.5, 0.3333, 0.2613], ["H", 0.6667, 0.6667, 0.2613], ["H", 0.8333, 0.0, 0.2613], ["H", 0.6667, 0.1667, 0.2613], ["H", 0.8333, 0.5, 0.2613], ["H", 0.0, 0.8333, 0.2613], ["H", 0.0, 0.3333, 0.2613], ["O", 0.8484, 0.031, 0.7326], ["O", 0.9635, 0.1289, 0.9038], ["O", 0.8618, 0.1959, 0.6471], ["Sm", 0.03, 0.8191, 0.9297], ["O", 0.386, 0.5288, 0.7088], ["O", 0.7295, 0.957, 0.8588], ["O", 0.6563, 0.32, 0.9619], ["Sm", 0.8873, 0.9512, 0.6814], ["O", 0.9948, 0.5003, 0.6438], ["O", 0.6738, 0.9828, 0.9104], ["O", 0.8356, 0.5302, 0.9084], ["O", 0.3237, 0.0422, 0.7065], ["Sm", 0.6466, 0.6278, 0.7965], ["O", 0.8804, 0.5075, 0.8489], ["O", 0.1733, 0.8286, 0.9633], ["O", 0.83, 0.5378, 0.6906], ["O", 0.8316, 0.6616, 0.6446], ["O", 0.3274, 0.688, 0.6444], ["O", 0.721, 0.1579, 0.7705], ["Sm", 0.214, 0.4041, 0.8053], ["O", 0.0087, 0.9896, 0.962], ["Sm", 0.0326, 0.6241, 0.7954], ["Al", 0.0292, 0.0863, 0.8269], ["O", 0.6864, 0.8574, 0.6457], ["O", 0.4637, 0.9082, 0.7729], ["Sm", 0.2733, 0.9517, 0.7742], ["Al", 0.9888, 0.0751, 0.7621], ["O", 0.8373, 0.8116, 0.9012], ["O", 0.0397, 0.9697, 0.8517], ["Al", 0.387, 0.2531, 0.8073], ["Al", 0.4434, 0.7374, 0.7792], ["O", 0.0283, 0.4373, 0.8134], ["Sm", 0.6552, 0.6032, 0.9277], ["O", 0.6416, 0.2092, 0.8991], ["Al", 0.0111, 0.3573, 0.6621], ["O", 0.8384, 0.6788, 0.9621], ["Sm", 0.3002, 0.3203, 0.6802], ["O", 0.655, 0.5882, 0.8471], ["Al", 0.3955, 0.4626, 0.8848], ["O", 0.0041, 0.854, 0.7002], ["O", 0.6672, 0.5426, 0.7498], ["Sm", 0.2611, 0.97, 0.8594], ["Sm", 0.2212, 0.6024, 0.7248], ["O", 0.5104, 0.0031, 0.962], ["Sm", 0.9144, 0.6643, 0.7305], ["O", 0.0709, 0.2664, 0.7644], ["Sm", 0.5001, 0.7026, 0.6717], ["O", 0.8824, 0.4625, 0.7547], ["O", 0.3473, 0.1865, 0.6467], ["Sm", 0.9119, 0.2819, 0.7384], ["O", 0.2699, 0.5937, 0.7751], ["O", 0.9922, 0.4932, 0.9631], ["O", 0.1041, 0.0038, 0.7535], ["Al", 0.5619, 0.5914, 0.7268], ["O", 0.1639, 0.3542, 0.645], ["O", 0.2426, 0.0368, 0.909], ["O", 0.1552, 0.3332, 0.9644], ["Sm", 0.5416, 0.198, 0.6771], ["Al", 0.9172, 0.3507, 0.8432], ["Al", 0.6409, 0.0673, 0.8766], ["O", 0.4293, 0.8114, 0.705], ["O", 0.562, 0.7235, 0.7531], ["Al", 0.0643, 0.2823, 0.8821], ["O", 0.5338, 0.3833, 0.6968], ["O", 0.1149, 0.1423, 0.6989], ["O", 0.4635, 0.9394, 0.8638], ["O", 0.0189, 0.2346, 0.8446], ["Sm", 0.4968, 0.7431, 0.8595], ["O", 0.3303, 0.1786, 0.9647], ["Sm", 0.838, 0.3447, 0.9334], ["O", 0.6651, 0.1825, 0.7143], ["Al", 0.9789, 0.6425, 0.6656], ["O", 0.1321, 0.7387, 0.7531], ["O", 0.4441, 0.1858, 0.7776], ["O", 0.0079, 0.0055, 0.643], ["Sm", 0.6313, 0.3699, 0.8635], ["Al", 0.1492, 0.0149, 0.7151], ["Sm", 0.2935, 0.8646, 0.6757], ["O", 0.4329, 0.2052, 0.8415], ["O", 0.735, 0.2033, 0.8449], ["Al", 0.9734, 0.5609, 0.8834], ["O", 0.8948, 0.0189, 0.798], ["Al", 0.6762, 0.5268, 0.6711], ["O", 0.0814, 0.7475, 0.8822], ["Sm", 0.6918, 0.0306, 0.8095], ["O", 0.1221, 0.7974, 0.6428], ["O", 0.441, 0.4315, 0.7975], ["Sm", 0.4583, 0.161, 0.9301], ["Sm", 0.6355, 0.3153, 0.7503], ["O", 0.1976, 0.18, 0.8092], ["O", 0.0542, 0.3906, 0.6996], ["O", 0.5537, 0.7751, 0.811], ["Sm", 0.1586, 0.1811, 0.9351], ["O", 0.6677, 0.3679, 0.645], ["O", 0.5022, 0.6387, 0.8998], ["Sm", 0.6137, 0.972, 0.735], ["O", 0.9902, 0.4011, 0.8841], ["O", 0.1965, 0.8435, 0.8161], ["Al", 0.8172, 0.9612, 0.8933], ["O", 0.1121, 0.6737, 0.694], ["O", 0.3391, 0.5096, 0.8507], ["Al", 0.6592, 0.9844, 0.9485], ["O", 0.8739, 0.6963, 0.8023], ["O", 0.679, 0.687, 0.6958], ["O", 0.6597, 0.834, 0.9633], ["O", 0.2268, 0.3432, 0.8992], ["O", 0.491, 0.0088, 0.6466], ["O", 0.5025, 0.3853, 0.8998], ["Sm", 0.8864, 0.7391, 0.8516], ["O", 0.5127, 0.5175, 0.6465], ["O", 0.5061, 0.505, 0.9635], ["O", 0.8094, 0.1501, 0.9629]]}, "structure_after_r2scan": {"lattice_angstrom": [[9.228, 5.328, 0.0], [-9.228, 5.328, 0.0], [0.0, 0.0, 45.049]], "sites_fractional": [["Si", 0.9994, 0.5014, 0.6058], ["Si", 0.1558, 0.8269, 0.6063], ["Si", 0.0043, 0.0052, 0.6075], ["Si", 0.1683, 0.3361, 0.6076], ["Si", 0.3275, 0.6676, 0.6073], ["Si", 0.3356, 0.1674, 0.6096], ["Si", 0.5023, 0.504, 0.6088], ["Si", 0.6733, 0.8415, 0.6082], ["Si", 0.4957, 0.9966, 0.6095], ["Si", 0.6691, 0.3448, 0.6073], ["Si", 0.8336, 0.6714, 0.6074], ["Si", 0.8359, 0.1714, 0.61], ["C", 0.164, 0.6663, 0.5924], ["C", 0.3294, 0.9973, 0.5954], ["C", 0.1717, 0.1715, 0.5944], ["C", 0.3349, 0.5027, 0.5948], ["C", 0.5009, 0.8345, 0.5949], ["C", 0.4992, 0.3362, 0.5943], ["C", 0.667, 0.6704, 0.5946], ["C", 0.8365, 0.0071, 0.5944], ["C", 0.6657, 0.1698, 0.5968], ["C", 0.8356, 0.5055, 0.593], ["C", 0.9968, 0.8361, 0.5929], ["C", 0.0004, 0.3346, 0.594], ["Si", 0.1662, 0.6664, 0.5515], ["Si", 0.3324, 0.9995, 0.5529], ["Si", 0.1681, 0.1677, 0.5526], ["Si", 0.334, 0.5002, 0.5526], ["Si", 0.5002, 0.8336, 0.5528], ["Si", 0.4992, 0.3337, 0.5526], ["Si", 0.6666, 0.6672, 0.5526], ["Si", 0.8338, 0.0016, 0.5526], ["Si", 0.6664, 0.1668, 0.5534], ["Si", 0.8338, 0.5012, 0.5518], ["Si", 0.999, 0.8336, 0.5518], ["Si", 0.9998, 0.3329, 0.5522], ["C", 0.1667, 0.5, 0.5386], ["C", 0.3333, 0.8333, 0.5386], ["C", 0.1667, 1.0, 0.5386], ["C", 0.3333, 0.3333, 0.5386], ["C", 0.5, 0.6667, 0.5386], ["C", 0.5, 0.1667, 0.5386], ["C", 0.6667, 0.5, 0.5386], ["C", 0.8333, 0.8333, 0.5386], ["C", 0.6667, 1.0, 0.5386], ["C", 0.8333, 0.3333, 0.5386], ["C", 0.0, 0.6667, 0.5386], ["C", 0.0, 0.1667, 0.5386], ["Si", 0.1667, 0.5, 0.4965], ["Si", 0.3333, 0.8333, 0.4965], ["Si", 0.1667, 1.0, 0.4965], ["Si", 0.3333, 0.3333, 0.4965], ["Si", 0.5, 0.6667, 0.4965], ["Si", 0.5, 0.1667, 0.4965], ["Si", 0.6667, 0.5, 0.4965], ["Si", 0.8333, 0.8333, 0.4965], ["Si", 0.6667, 1.0, 0.4965], ["Si", 0.8333, 0.3333, 0.4965], ["Si", 0.0, 0.6667, 0.4965], ["Si", 0.0, 0.1667, 0.4965], ["C", 0.1667, 0.6667, 0.4825], ["C", 0.3333, 0.0, 0.4825], ["C", 0.1667, 0.1667, 0.4825], ["C", 0.3333, 0.5, 0.4825], ["C", 0.5, 0.8333, 0.4825], ["C", 0.5, 0.3333, 0.4825], ["C", 0.6667, 0.6667, 0.4825], ["C", 0.8333, 0.0, 0.4825], ["C", 0.6667, 0.1667, 0.4825], ["C", 0.8333, 0.5, 0.4825], ["C", 0.0, 0.8333, 0.4825], ["C", 0.0, 0.3333, 0.4825], ["Si", 0.1667, 0.6667, 0.4406], ["Si", 0.3333, 0.0, 0.4406], ["Si", 0.1667, 0.1667, 0.4406], ["Si", 0.3333, 0.5, 0.4406], ["Si", 0.5, 0.8333, 0.4406], ["Si", 0.5, 0.3333, 0.4406], ["Si", 0.6667, 0.6667, 0.4406], ["Si", 0.8333, 0.0, 0.4406], ["Si", 0.6667, 0.1667, 0.4406], ["Si", 0.8333, 0.5, 0.4406], ["Si", 0.0, 0.8333, 0.4406], ["Si", 0.0, 0.3333, 0.4406], ["C", 1.0, 0.5, 0.4268], ["C", 0.1667, 0.8333, 0.4268], ["C", 0.0, 0.0, 0.4268], ["C", 0.1667, 0.3333, 0.4268], ["C", 0.3333, 0.6667, 0.4268], ["C", 0.3333, 0.1667, 0.4268], ["C", 0.5, 0.5, 0.4268], ["C", 0.6667, 0.8333, 0.4268], ["C", 0.5, 1.0, 0.4268], ["C", 0.6667, 0.3333, 0.4268], ["C", 0.8333, 0.6667, 0.4268], ["C", 0.8333, 0.1667, 0.4268], ["Si", 1.0, 0.5, 0.3848], ["Si", 0.1667, 0.8333, 0.3848], ["Si", 0.0, 0.0, 0.3848], ["Si", 0.1667, 0.3333, 0.3848], ["Si", 0.3333, 0.6667, 0.3848], ["Si", 0.3333, 0.1667, 0.3848], ["Si", 0.5, 0.5, 0.3848], ["Si", 0.6667, 0.8333, 0.3848], ["Si", 0.5, 1.0, 0.3848], ["Si", 0.6667, 0.3333, 0.3848], ["Si", 0.8333, 0.6667, 0.3848], ["Si", 0.8333, 0.1667, 0.3848], ["C", 0.1667, 0.6667, 0.3708], ["C", 0.3333, 0.0, 0.3708], ["C", 0.1667, 0.1667, 0.3708], ["C", 0.3333, 0.5, 0.3708], ["C", 0.5, 0.8333, 0.3708], ["C", 0.5, 0.3333, 0.3708], ["C", 0.6667, 0.6667, 0.3708], ["C", 0.8333, 0.0, 0.3708], ["C", 0.6667, 0.1667, 0.3708], ["C", 0.8333, 0.5, 0.3708], ["C", 0.0, 0.8333, 0.3708], ["C", 0.0, 0.3333, 0.3708], ["H", 0.1667, 0.6667, 0.347], ["H", 0.3333, 0.0, 0.347], ["H", 0.1667, 0.1667, 0.347], ["H", 0.3333, 0.5, 0.347], ["H", 0.5, 0.8333, 0.347], ["H", 0.5, 0.3333, 0.347], ["H", 0.6667, 0.6667, 0.347], ["H", 0.8333, 0.0, 0.347], ["H", 0.6667, 0.1667, 0.347], ["H", 0.8333, 0.5, 0.347], ["H", 0.0, 0.8333, 0.347], ["H", 0.0, 0.3333, 0.347], ["Si", 0.9984, 0.4984, 0.9992], ["Si", 0.171, 0.8335, 0.9999], ["Si", 0.9991, 0.9911, 0.9991], ["Si", 0.1602, 0.3304, 0.9993], ["Si", 0.3319, 0.6627, 0.0076], ["Si", 0.3337, 0.1679, 0.0014], ["Si", 0.5007, 0.4964, 0.9995], ["Si", 0.667, 0.8246, 0.0007], ["Si", 0.4993, 0.9983, 0.0002], ["Si", 0.6664, 0.3305, 0.9987], ["Si", 0.8348, 0.664, 0.9993], ["Si", 0.83, 0.159, 0.0008], ["C", 0.1658, 0.6638, 0.0143], ["C", 0.3355, 0.0001, 0.0142], ["C", 0.1637, 0.1641, 0.0136], ["C", 0.3316, 0.4956, 0.0138], ["C", 0.5001, 0.831, 0.014], ["C", 0.5018, 0.3321, 0.0142], ["C", 0.6671, 0.6621, 0.0142], ["C", 0.8331, 0.9944, 0.0139], ["C", 0.6655, 0.1635, 0.014], ["C", 0.8321, 0.4969, 0.0135], ["C", 0.0017, 0.829, 0.0141], ["C", 0.9953, 0.3299, 0.0137], ["Si", 0.1655, 0.6659, 0.0566], ["Si", 0.334, 0.0006, 0.0559], ["Si", 0.1653, 0.1657, 0.0555], ["Si", 0.3329, 0.4986, 0.0564], ["Si", 0.5004, 0.8335, 0.0567], ["Si", 0.5014, 0.3336, 0.0557], ["Si", 0.6675, 0.6657, 0.0557], ["Si", 0.8341, 0.999, 0.0557], ["Si", 0.6663, 0.1669, 0.0557], ["Si", 0.8325, 0.4989, 0.0553], ["Si", 0.0002, 0.8328, 0.0556], ["Si", 0.9983, 0.3321, 0.0556], ["C", 0.1667, 0.5, 0.0697], ["C", 0.3333, 0.8333, 0.0697], ["C", 0.1667, 1.0, 0.0697], ["C", 0.3333, 0.3333, 0.0697], ["C", 0.5, 0.6667, 0.0697], ["C", 0.5, 0.1667, 0.0697], ["C", 0.6667, 0.5, 0.0697], ["C", 0.8333, 0.8333, 0.0697], ["C", 0.6667, 1.0, 0.0697], ["C", 0.8333, 0.3333, 0.0697], ["C", 0.0, 0.6667, 0.0697], ["C", 0.0, 0.1667, 0.0697], ["Si", 0.1667, 0.5, 0.1118], ["Si", 0.3333, 0.8333, 0.1118], ["Si", 0.1667, 1.0, 0.1118], ["Si", 0.3333, 0.3333, 0.1118], ["Si", 0.5, 0.6667, 0.1118], ["Si", 0.5, 0.1667, 0.1118], ["Si", 0.6667, 0.5, 0.1118], ["Si", 0.8333, 0.8333, 0.1118], ["Si", 0.6667, 1.0, 0.1118], ["Si", 0.8333, 0.3333, 0.1118], ["Si", 0.0, 0.6667, 0.1118], ["Si", 0.0, 0.1667, 0.1118], ["C", 0.1667, 0.6667, 0.1258], ["C", 0.3333, 0.0, 0.1258], ["C", 0.1667, 0.1667, 0.1258], ["C", 0.3333, 0.5, 0.1258], ["C", 0.5, 0.8333, 0.1258], ["C", 0.5, 0.3333, 0.1258], ["C", 0.6667, 0.6667, 0.1258], ["C", 0.8333, 0.0, 0.1258], ["C", 0.6667, 0.1667, 0.1258], ["C", 0.8333, 0.5, 0.1258], ["C", 0.0, 0.8333, 0.1258], ["C", 0.0, 0.3333, 0.1258], ["Si", 0.1667, 0.6667, 0.1677], ["Si", 0.3333, 0.0, 0.1677], ["Si", 0.1667, 0.1667, 0.1677], ["Si", 0.3333, 0.5, 0.1677], ["Si", 0.5, 0.8333, 0.1677], ["Si", 0.5, 0.3333, 0.1677], ["Si", 0.6667, 0.6667, 0.1677], ["Si", 0.8333, 0.0, 0.1677], ["Si", 0.6667, 0.1667, 0.1677], ["Si", 0.8333, 0.5, 0.1677], ["Si", 0.0, 0.8333, 0.1677], ["Si", 0.0, 0.3333, 0.1677], ["C", 1.0, 0.5, 0.1815], ["C", 0.1667, 0.8333, 0.1815], ["C", 0.0, 0.0, 0.1815], ["C", 0.1667, 0.3333, 0.1815], ["C", 0.3333, 0.6667, 0.1815], ["C", 0.3333, 0.1667, 0.1815], ["C", 0.5, 0.5, 0.1815], ["C", 0.6667, 0.8333, 0.1815], ["C", 0.5, 1.0, 0.1815], ["C", 0.6667, 0.3333, 0.1815], ["C", 0.8333, 0.6667, 0.1815], ["C", 0.8333, 0.1667, 0.1815], ["Si", 1.0, 0.5, 0.2236], ["Si", 0.1667, 0.8333, 0.2236], ["Si", 0.0, 0.0, 0.2236], ["Si", 0.1667, 0.3333, 0.2236], ["Si", 0.3333, 0.6667, 0.2236], ["Si", 0.3333, 0.1667, 0.2236], ["Si", 0.5, 0.5, 0.2236], ["Si", 0.6667, 0.8333, 0.2236], ["Si", 0.5, 1.0, 0.2236], ["Si", 0.6667, 0.3333, 0.2236], ["Si", 0.8333, 0.6667, 0.2236], ["Si", 0.8333, 0.1667, 0.2236], ["C", 0.1667, 0.6667, 0.2376], ["C", 0.3333, 0.0, 0.2376], ["C", 0.1667, 0.1667, 0.2376], ["C", 0.3333, 0.5, 0.2376], ["C", 0.5, 0.8333, 0.2376], ["C", 0.5, 0.3333, 0.2376], ["C", 0.6667, 0.6667, 0.2376], ["C", 0.8333, 0.0, 0.2376], ["C", 0.6667, 0.1667, 0.2376], ["C", 0.8333, 0.5, 0.2376], ["C", 0.0, 0.8333, 0.2376], ["C", 0.0, 0.3333, 0.2376], ["H", 0.1667, 0.6667, 0.2613], ["H", 0.3333, 0.0, 0.2613], ["H", 0.1667, 0.1667, 0.2613], ["H", 0.3333, 0.5, 0.2613], ["H", 0.5, 0.8333, 0.2613], ["H", 0.5, 0.3333, 0.2613], ["H", 0.6667, 0.6667, 0.2613], ["H", 0.8333, 0.0, 0.2613], ["H", 0.6667, 0.1667, 0.2613], ["H", 0.8333, 0.5, 0.2613], ["H", 0.0, 0.8333, 0.2613], ["H", 0.0, 0.3333, 0.2613], ["O", 0.834, 0.0037, 0.7343], ["O", 0.9517, 0.1218, 0.9044], ["O", 0.8546, 0.1933, 0.647], ["Sm", 0.0315, 0.7931, 0.9303], ["O", 0.3911, 0.5253, 0.7083], ["O", 0.7286, 0.9446, 0.86], ["O", 0.667, 0.3199, 0.962], ["Sm", 0.8818, 0.9425, 0.6804], ["O", 0.9921, 0.4931, 0.643], ["O", 0.6666, 0.9561, 0.9113], ["O", 0.8476, 0.5174, 0.9056], ["O", 0.3269, 0.0729, 0.7105], ["Sm", 0.644, 0.621, 0.7973], ["O", 0.9038, 0.4977, 0.8465], ["O", 0.1883, 0.8331, 0.9648], ["O", 0.8292, 0.536, 0.6897], ["O", 0.8324, 0.6639, 0.6443], ["O", 0.3101, 0.6663, 0.643], ["O", 0.7168, 0.1495, 0.7703], ["Sm", 0.2096, 0.3787, 0.804], ["O", 0.9996, 0.9764, 0.963], ["Sm", 0.0275, 0.5968, 0.7948], ["Al", 0.0264, 0.0648, 0.8264], ["O", 0.6886, 0.8551, 0.6445], ["O", 0.4553, 0.8976, 0.7768], ["Sm", 0.2573, 0.9431, 0.7777], ["Al", 0.9672, 0.0431, 0.7629], ["O", 0.8371, 0.7969, 0.902], ["O", 0.032, 0.9643, 0.8554], ["Al", 0.394, 0.2378, 0.8075], ["Al", 0.4307, 0.725, 0.7814], ["O", 0.9966, 0.3837, 0.807], ["Sm", 0.6532, 0.582, 0.9282], ["O", 0.6589, 0.1973, 0.9013], ["Al", 0.013, 0.3525, 0.6611], ["O", 0.8375, 0.6674, 0.9633], ["Sm", 0.3046, 0.3063, 0.6807], ["O", 0.6588, 0.5701, 0.8481], ["Al", 0.3971, 0.4377, 0.8832], ["O", 0.031, 0.8635, 0.6966], ["O", 0.6656, 0.5458, 0.7489], ["Sm", 0.2641, 0.9689, 0.8609], ["Sm", 0.2203, 0.5997, 0.7239], ["O", 0.5138, 0.9939, 0.963], ["Sm", 0.9194, 0.6735, 0.7305], ["O", 0.0712, 0.2324, 0.7648], ["Sm", 0.4913, 0.7073, 0.6702], ["O", 0.8811, 0.4591, 0.753], ["O", 0.3514, 0.1695, 0.6461], ["Sm", 0.916, 0.2725, 0.7391], ["O", 0.2574, 0.5802, 0.7776], ["O", 0.0013, 0.5067, 0.9635], ["O", 0.0711, 0.9626, 0.7531], ["Al", 0.5634, 0.5973, 0.7266], ["O", 0.1618, 0.3437, 0.6445], ["O", 0.2374, 0.0181, 0.9104], ["O", 0.149, 0.3327, 0.9639], ["Sm", 0.5742, 0.1977, 0.6729], ["Al", 0.9232, 0.331, 0.8416], ["Al", 0.6496, 0.0554, 0.8783], ["O", 0.4151, 0.8138, 0.7046], ["O", 0.5452, 0.7141, 0.7536], ["Al", 0.0667, 0.2605, 0.8806], ["O", 0.544, 0.3756, 0.6957], ["O", 0.1001, 0.1417, 0.7017], ["O", 0.4692, 0.9409, 0.8656], ["O", 0.0227, 0.2183, 0.8431], ["Sm", 0.4843, 0.7303, 0.8625], ["O", 0.336, 0.1742, 0.9656], ["Sm", 0.86, 0.3334, 0.9337], ["O", 0.6824, 0.1785, 0.7128], ["Al", 0.9764, 0.6338, 0.6642], ["O", 0.1384, 0.7331, 0.7527], ["O", 0.4507, 0.1725, 0.778], ["O", 0.0175, 0.0122, 0.6426], ["Sm", 0.6477, 0.3575, 0.864], ["Al", 0.1446, 0.0216, 0.7172], ["Sm", 0.2754, 0.886, 0.6779], ["O", 0.4423, 0.1975, 0.8416], ["O", 0.7402, 0.1939, 0.847], ["Al", 0.9904, 0.5475, 0.8817], ["O", 0.8854, 0.9923, 0.7993], ["Al", 0.6765, 0.5272, 0.6704], ["O", 0.0985, 0.7324, 0.8831], ["Sm", 0.6777, 0.019, 0.8102], ["O", 0.1167, 0.7884, 0.6414], ["O", 0.4397, 0.411, 0.7965], ["Sm", 0.4622, 0.1438, 0.9307], ["Sm", 0.6261, 0.3128, 0.7459], ["O", 0.1997, 0.1392, 0.8095], ["O", 0.0543, 0.3873, 0.6983], ["O", 0.5403, 0.7581, 0.8129], ["Sm", 0.1575, 0.1679, 0.9366], ["O", 0.6768, 0.3788, 0.6429], ["O", 0.4893, 0.6081, 0.9007], ["Sm", 0.6032, 0.9617, 0.7362], ["O", 0.0075, 0.3904, 0.8822], ["O", 0.1796, 0.8209, 0.8199], ["Al", 0.818, 0.9455, 0.8938], ["O", 0.1073, 0.669, 0.693], ["O", 0.3342, 0.4888, 0.8504], ["Al", 0.6595, 0.9718, 0.9492], ["O", 0.8746, 0.6843, 0.8011], ["O", 0.6822, 0.6876, 0.6957], ["O", 0.6574, 0.823, 0.9646], ["O", 0.229, 0.3061, 0.8955], ["O", 0.4852, 0.9866, 0.6461], ["O", 0.5035, 0.362, 0.9001], ["Sm", 0.8976, 0.7266, 0.8514], ["O", 0.5128, 0.5133, 0.6462], ["O", 0.4973, 0.4951, 0.9643], ["O", 0.8092, 0.1365, 0.9639]]}, "definitions": "The barrier for holes is the channel's valence edge less the insulator's, and that for electrons is the insulator's conduction edge less the channel's. By our own rule, the glass's valence edge passes over one filled level for every 20 anions, which in oxides usually puts it 0.2 to 0.7 eV under the highest, and with nitrogen can put it further. Its conduction edge passes over up to as many empty levels that are spread over fewer than ten atoms.", "run_times": ["r²SCAN and HSE06 on the channel's crystal in our DFT code (8 atoms): 8 s on 16 vCPUs (Intel Xeon).", "melt, quench and vibrations of the glass with PET-MAD, 6 runs (105 atoms): 971 to 1,984 s each on 4 vCPUs (AMD EPYC, Intel Xeon).", "r²SCAN relaxation of the glass in our DFT code, 6 runs (105 atoms): 151 to 386 s each on 16 vCPUs (Intel Xeon).", "levels of the glass in our DFT code, once with HSE06 and twice with dielectric-dependent PBE0, 6 runs (105 atoms): 282 to 460 s each on 16 vCPUs (Intel Xeon).", "melt and quench of the insulator on the channel with PET-MAD, 10 runs (280 atoms): 544 to 1,414 s each on 16 vCPUs (AMD EPYC, Intel Xeon).", "r²SCAN relaxation of the stack in our DFT code, 10 runs (376 atoms): 192 to 633 s each on 16 vCPUs (Intel Xeon)."]}